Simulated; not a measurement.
{"formula": "Ti6Co2Pt", "space_group": "Immm", "property": "relaxed structure and formation energy", "method": {"name": "r²SCAN", "program": "dft", "known_error": "On alloys and other crystals with few anions or none in our tests, it missed measured formation enthalpies by 0.05 eV per atom and volumes by 1.5% on average. Its competing phases and elements may have used any of our builds. Put on one zero, their energies agreed within 0.13 meV per atom in nine of ten, but about one magnetic run in fifty ended in another state."}, "notes": ["A learned potential took the relaxation's first steps, and DFT finished it. No distortion of lower symmetry was looked for, except any that an order of spins or orbitals brings, so the crystal may be unstable against one.", "The values with spin–orbit coupling rest on a further run, with no atom moved. All the others leave it out.", "The hull is built from a list of measured and predicted phases of these elements, in the same method. Most of those were relaxed by a learned potential and then loosely by DFT, which in a few left the potential's cell as it was.", "In our tests the cohesive energies of 22 transition metals missed by 0.4 eV per atom on average, and a compound carries its elements' errors in proportion.", "The states at the Fermi level are averaged over about 0.1 eV.", "A label such as Ti1 counts that element's sites, in the structure's order.", "The formation energy is relative to ω-Ti (lower in r²SCAN than its usual form), ferromagnetic fcc Co (lower in r²SCAN than its usual form) and fcc Pt.", "Our list of phases has no other structure of this formula, so none was compared.", "r²SCAN puts the magnetic metals Cr, Fe and Co too low in energy beside many of their compounds, so one that has been made can seem unstable, most of all where that element is among its competing phases. In our tests, the formation energies of CoSb, Co₂P, Zr₂Co, HfCo₂, FeGe, FeSi and Cr₃Si lay about 0.1 to 0.2 eV per atom above measured ones, but those of Pt's alloys with Cr or Fe (CrPt₃, FePt, FePt₃ and Fe₃Pt) lay about as far below."], "values": {"formation_energy_eV_per_atom": -0.374, "energy_above_hull_meV_per_atom": 116, "cohesive_energy_eV_per_atom": 5.18, "band_gap_eV": 0.0, "states_at_fermi_level_per_eV_per_atom": 0.88, "unenhanced_sommerfeld_coefficient_mJ_per_K2_per_mol_of_atoms": 2.07, "density_g_per_cm3": 7.25, "volume_Å3_per_atom": 15.27, "magnetic_order": "none", "formation_energy_with_spin_orbit_eV_per_atom": -0.376, "band_gap_with_spin_orbit_eV": 0.0, "states_at_fermi_level_with_spin_orbit_per_eV_per_atom": 0.87, "dimensions_of_bonding": 3, "is_polar": false, "nearest_neighbours_Å": {"Ti–Co": 2.31, "Ti–Pt": 2.6}, "neighbours": {"Ti1": "3 Co (1 at 2.31 and 2 at 2.57 Å), 1 Pt at 2.77 Å and 9 Ti at 2.94 to 3.12 Å", "Ti2": "2 Co at 2.32 and 2.56 Å, 2 Pt at 2.60 and 2.74 Å and 9 Ti at 2.91 to 3.28 Å", "Ti3": "3 Co (2 at 2.56 and 1 at 2.71 Å), 2 Pt at 2.81 and 3.03 Å and 10 Ti at 2.91 to 3.40 Å", "Co1": "8 Ti (2 at 2.32, 4 at 2.57 and 2 at 2.71 Å), 1 Co at 2.43 Å and 1 Pt at 2.78 Å", "Co2": "8 Ti (2 at 2.31 and 6 at 2.56 Å) and 1 Co at 2.40 Å", "Pt1": "8 Ti (4 at 2.60 and 4 at 2.81 Å) and 2 Co at 2.78 Å", "Pt2": "12 Ti (4 at 2.74, 4 at 2.77 and 4 at 3.03 Å) [icosahedron]"}, "lowest_mixture_of_other_formulas": [{"formula": "TiCo", "space_group": "Pm-3m", "share_of_atoms": 0.444, "formation_energy_eV_per_atom": -0.408, "structure_is_from": "the Materials Project"}, {"formula": "Ti3Pt", "space_group": "Pm-3n", "share_of_atoms": 0.444, "formation_energy_eV_per_atom": -0.694, "structure_is_from": "the Materials Project"}, {"formula": "Ti", "share_of_atoms": 0.111}], "energy_above_that_mixture_meV_per_atom": 116}, "structure": {"cell": {"a": 8, "b": 8.155, "c": 8.427}, "sites": [["Ti", "8l", 0, 0.2118, 0.1745], ["Ti", "8m", 0.2953, 0, 0.2398], ["Ti", "8n", 0.3138, 0.2916, 0], ["Co", "4e", 0.152, 0, 0], ["Co", "4i", 0, 0, 0.3575], ["Pt", "2b", 0, 0.5, 0.5], ["Pt", "2d", 0.5, 0, 0.5]], "relaxed_in": "r²SCAN", "before_relaxation": {"source": "a calculated one from the Alexandria database", "space_group": "Immm", "cell": {"a": 8.027, "b": 8.165, "c": 8.471}, "sites": [["Ti", "8l", 0, 0.2135, 0.1758], ["Ti", "8m", 0.2959, 0, 0.2422], ["Ti", "8n", 0.3112, 0.29, 0], ["Co", "4e", 0.1507, 0, 0], ["Co", "4i", 0, 0, 0.3588], ["Pt", "2b", 0, 0.5, 0.5], ["Pt", "2d", 0.5, 0, 0.5]]}}, "notes_on_the_results": {"notes": ["No lower state came from starting with parallel or opposed spins."]}, "run_times": {"relaxation_and_ground_state": ["The learned potential PET-OMat, first guess at the structure, which DFT may not use (18 atoms): 8 s on 4 vCPUs (Intel Xeon).", "r²SCAN single point, 2 runs (18 atoms): 27 s (192 k-points, light settings) and 75 s (32 k-points, spin-polarised) on 4 vCPUs (Intel Xeon).", "r²SCAN single point, 15 runs: from 10 s to 1.7 min (both of those: 18 atoms, 192 k-points, spin-polarised, light settings) on 16 vCPUs, summing to 13 min.", "r²SCAN relaxation (18 atoms, 192 k-points, 11 steps): 52 s on 16 vCPUs (Intel Xeon).", "r²SCAN single point with band energies (18 atoms, 192 k-points, bands at 136 k-points): 13 s on 16 vCPUs (AMD EPYC).", "r²SCAN single point with density of states (18 atoms, 4×4×4 k-mesh, 8×8×8 k-mesh for the density of states): 20 s on 16 vCPUs (Intel Xeon).", "r²SCAN+SOC single point with density of states (18 atoms, 4×4×4 k-mesh, 8×8×8 k-mesh for the density of states): 89 s on 16 vCPUs (Intel Xeon).", "Together these used 4.3 vCPU-hours."]}}